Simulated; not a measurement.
{"material": "amorphous SiO₂/largely crystalline HfO₂ with an oxide layer of 50% Dy and 50% Nd", "family": "dipole layers between amorphous silica and largely crystalline hafnia", "design": {"dopant": "Dy", "codopant": "Nd", "share": 50}, "added_cations_1e14_per_cm2": {"Dy": 3.63, "Nd": 3.63}, "method": "Learned potentials made this structure. NEP89 quenched the two films, and PET-MAD relaxed them, and then, with every mass set to 25 u, melted the middle of the stack at 5000 K, held it at 3200 K for 4.5 ps, cooled it to 1400 K in 9 ps and then to 100 K, and relaxed it. r²SCAN in our DFT code at 500 eV (PAW, Γ point, dipole correction) then relaxed it for up to 12 steps, towards 0.12 eV/Å. Atoms tagged 0 stayed where the potentials put them, and those tagged 2 moved as one body. The undoped stacks' and crystalline oxides' values were calculated beforehand in our DFT code, with the same PAW files. A threshold shift is the vacuum step of a blank, which is the same stack with a layer of HfO₂, less this stack's. The learned potential is poor for open 4f shells, so it melted Y in place of Dy, and only the DFT relaxation tells the two apart. There Dy is trivalent, with its 4f electrons held in the core, so their levels are left out of the gap. The learned potential is poor for open 4f shells, so it melted La in place of Nd, and only the DFT relaxation tells the two apart. There Nd is trivalent, with its 4f electrons held in the core, so their levels are left out of the gap.", "check_against_measurements": "This method missed its check: for six elements, differences between mean shifts were 0.32 V off, where 0.25 was allowed and predicting no change gives 0.44. That supports a large change's direction, and not its size. The other quantities are unchecked. Measured with Dy alone, in other stacks: about −0.25 V from a 1 nm cap, of which an unknown share reached the interface (Van Elshocht et al., Journal of Vacuum Science and Technology B 27, 209, 2009). No measured shift was compared for Nd.", "limits": "There is no silicon channel, gate metal or fixed charge, and the layer was put at the interface by hand. The potentials have no explicit long-range electrostatics. PET-MAD's energies favour large dipoles more than r²SCAN's do, so it probably exaggerates differences between layers. The slab's free faces can set its gap. The melt's height is fixed by an assumed volume for each oxide, which the added thickness mostly repeats.", "note": "This is one small glass. Its step scatters from glass to glass by 0.6 to 1.2 V, depending on the layer, so only the mean of many is a prediction. A state's shares are as our DFT code divides it among the atoms, and another division would give other shares.", "caution": "Some of these results are doubtful; see the notes after them.", "zero_of_the_shifts": "The blank only adds HfO₂ to HfO₂, which should shift nothing, yet its vacuum step lies 0.26 ± 0.05 V from that of the stack with no layer, for an unknown cause. So the zero of these shifts is unsure by about that much, and those from the blank were mostly more negative than the measured ones.", "threshold_shift_of_all_cells_V": {"mean": -0.592, "standard_error": 0.069, "cells": 128, "mean_from_the_stack_with_no_layer": -0.327}, "r2SCAN": {"vacuum_step_hafnia_less_silica_eV": -0.727, "slab_gap_eV": 4.35, "highest_filled_state_shares": {"O": 0.95, "Si": 0.0, "Hf": 0.03, "Dy": 0.01, "Nd": 0.0}, "lowest_empty_state_shares": {"O": 0.39, "Si": 0.0, "Hf": 0.61, "Dy": 0.0, "Nd": 0.0}, "threshold_shift_V": -1.102, "largest_force_left_eV_per_angstrom": 0.065, "dopants": {"Dy": {"effective_coordination_number": 5.02, "oxygen_bond_angstrom": 2.225, "share_of_its_oxygens_on_Si": 0.28, "share_of_its_oxygens_on_Hf": 0.72}, "Nd": {"effective_coordination_number": 4.75, "oxygen_bond_angstrom": 2.364, "share_of_its_oxygens_on_Si": 0.58, "share_of_its_oxygens_on_Hf": 0.47}}, "Si_O_Si_bridges": 42, "oxygens_on_one_Si": 12, "O_O_bonds": 0}, "structure_from_the_learned_potentials": {"cell_angstrom": [10.5, 10.5, 29.0], "elements": "O O Si O O Si O O O O Si Si O Si O O Si Si Si O Si O O O Si Si O O O O Si Si O O O O Si O O O O O Si O Si Si O Si O O O O Si O O O O O O O O Si O Si Si Si O O Si O O O O O Hf O O O O O O Hf Hf Hf Hf O Hf Hf O O O O O O O Hf O Hf O O O O O O Hf O Hf Hf O O Hf O Hf O O O O O Hf Hf Hf O O Hf O O O Hf O O O Hf Hf O O Hf O O O O Hf Hf O O O Dy O O Dy Nd O O Nd O O Nd Dy O O Nd O O Dy O", "tags": "10011100110111100111001010010100011010000001010000110001011001111111010121122121211112211111222221211221122211222122111111112222111221221211222211111111111111111111", "positions_angstrom": [[1.577, 9.772, 20.006], [4.109, 6.675, 7.213], [1.584, 4.051, 7.736], [5.741, 0.6, 10.559], [7.342, 5.143, 10.746], [1.037, 3.884, 10.725], [2.352, 7.379, 5.459], [8.678, 5.124, 7.353], [1.398, 1.056, 8.275], [8.704, 3.306, 9.421], [1.629, 8.667, 6.18], [8.647, 4.181, 10.859], [5.034, 6.145, 16.114], [1.656, 8.783, 9.403], [5.191, 9.857, 13.76], [1.655, 8.47, 7.806], [7.398, 9.168, 8.269], [2.652, 7.903, 11.848], [6.253, 6.698, 15.158], [0.62, 2.312, 10.778], [3.836, 0.393, 6.038], [2.869, 3.189, 7.268], [2.655, 6.501, 12.681], [0.127, 3.354, 7.572], [3.396, 5.057, 12.42], [7.943, 5.652, 5.989], [7.91, 9.407, 5.169], [2.142, 7.539, 10.319], [6.96, 10.434, 7.349], [2.811, 9.926, 9.7], [5.672, 6.67, 7.632], [6.789, 10.482, 5.728], [5.194, 10.15, 5.488], [0.245, 9.398, 9.856], [4.226, 8.337, 11.78], [5.534, 3.272, 6.394], [8.563, 1.767, 12.842], [0.074, 8.82, 5.692], [6.182, 8.06, 8.328], [6.534, 6.389, 6.301], [7.602, 4.289, 5.117], [2.514, 9.981, 5.786], [3.943, 3.288, 6.038], [3.458, 1.856, 9.891], [9.007, 8.393, 5.895], [5.409, 8.559, 12.844], [3.984, 0.674, 7.643], [2.973, 6.073, 6.207], [8.116, 2.613, 7.02], [3.692, 1.853, 5.284], [10.151, 4.791, 10.949], [1.687, 4.338, 9.314], [9.042, 3.619, 7.867], [3.614, 4.779, 5.384], [7.008, 1.477, 5.084], [4.612, 5.262, 11.253], [8.846, 6.849, 5.342], [2.183, 4.106, 11.833], [6.732, 8.933, 11.92], [8.65, 8.45, 7.493], [5.913, 5.393, 8.601], [2.876, 0.8, 8.809], [6.988, 8.037, 15.774], [7.006, 10.24, 11.042], [4.798, 1.924, 10.84], [5.808, 4.801, 10.207], [5.698, 7.179, 13.678], [5.677, 3.178, 10.225], [7.038, 2.917, 5.854], [7.822, 9.741, 9.692], [1.665, 5.462, 6.958], [4.208, 1.876, 12.316], [0.536, 6.05, 23.91], [4.908, 9.917, 16.436], [0.118, 6.041, 18.146], [8.176, 7.792, 21.901], [5.455, 0.796, 22.096], [3.906, 7.923, 18.204], [8.22, 2.54, 23.856], [6.5, 8.19, 18.822], [0.53, 2.55, 23.915], [5.168, 9.609, 18.331], [2.778, 7.988, 19.814], [0.181, 9.614, 18.464], [3.003, 4.222, 19.736], [0.528, 9.553, 23.916], [6.928, 4.291, 23.483], [8.122, 7.577, 19.764], [4.101, 1.018, 18.278], [7.593, 1.799, 14.131], [7.068, 3.992, 17.888], [9.516, 5.993, 20.158], [8.176, 4.289, 21.898], [8.22, 9.536, 23.862], [5.455, 4.296, 22.093], [1.678, 7.802, 23.487], [0.205, 0.798, 22.099], [2.699, 0.947, 19.728], [2.926, 7.807, 21.9], [3.871, 6.106, 20.212], [6.921, 2.604, 19.991], [8.176, 0.788, 21.903], [5.455, 7.799, 22.095], [9.728, 4.164, 18.172], [5.646, 2.497, 18.418], [0.203, 7.801, 22.1], [4.34, 2.547, 22.382], [6.926, 7.792, 23.486], [0.342, 6.235, 16.198], [9.65, 2.158, 16.106], [1.676, 0.801, 23.49], [8.225, 6.036, 23.856], [9.591, 2.545, 22.385], [9.134, 9.48, 20.132], [5.779, 2.544, 23.91], [2.971, 9.552, 23.861], [6.681, 0.493, 18.606], [4.142, 2.533, 20.277], [8.205, 4.208, 19.668], [10.267, 0.513, 15.118], [0.43, 2.494, 17.761], [9.395, 2.577, 20.322], [4.353, 4.128, 18.222], [8.22, 0.952, 19.826], [2.927, 4.299, 21.897], [2.976, 6.051, 23.851], [2.974, 2.554, 23.859], [9.593, 6.045, 22.384], [10.079, 1.369, 13.233], [1.708, 0.606, 14.618], [4.111, 9.626, 20.205], [9.589, 9.548, 22.388], [6.925, 0.791, 23.488], [6.987, 5.866, 19.818], [5.783, 6.045, 23.907], [4.343, 6.048, 22.379], [1.069, 7.71, 18.842], [0.205, 4.296, 22.099], [1.803, 9.091, 12.485], [9.595, 0.876, 18.39], [1.681, 4.298, 23.485], [4.339, 9.548, 22.386], [5.778, 9.544, 23.914], [2.926, 0.805, 21.904], [8.151, 0.711, 11.649], [6.658, 10.383, 15.185], [1.558, 0.655, 17.864], [9.14, 7.627, 17.993], [7.635, 3.429, 15.811], [2.733, 5.168, 15.868], [5.904, 2.108, 16.372], [1.919, 5.232, 18.378], [3.429, 1.19, 15.96], [8.434, 3.218, 12.119], [1.899, 3.074, 16.502], [9.965, 0.86, 9.351], [9.19, 7.814, 15.738], [7.442, 5.557, 15.121], [0.079, 9.41, 16.468], [2.062, 0.834, 12.297], [8.763, 9.753, 14.698], [3.704, 4.507, 13.9], [5.382, 6.182, 18.338], [1.627, 2.69, 19.528]]}, "structure_after_r2SCAN": {"cell_angstrom": [10.5, 10.5, 29.0], "elements": "O O Si O O Si O O O O Si Si O Si O O Si Si Si O Si O O O Si Si O O O O Si Si O O O O Si O O O O O Si O Si Si O Si O O O O Si O O O O O O O O Si O Si Si Si O O Si O O O O O Hf O O O O O O Hf Hf Hf Hf O Hf Hf O O O O O O O Hf O Hf O O O O O O Hf O Hf Hf O O Hf O Hf O O O O O Hf Hf Hf O O Hf O O O Hf O O O Hf Hf O O Hf O O O O Hf Hf O O O Dy O O Dy Nd O O Nd O O Nd Dy O O Nd O O Dy O", "tags": "10011100110111100111001010010100011010000001010000110001011001111111010121122121211112211111222221211221122211222122111111112222111221221211222211111111111111111111", "positions_angstrom": [[2.262, 10.519, 19.911], [4.109, 6.675, 7.213], [1.584, 4.051, 7.736], [5.96, 0.659, 10.637], [7.442, 5.167, 10.702], [1.142, 3.937, 10.738], [2.352, 7.379, 5.459], [8.678, 5.124, 7.353], [1.476, 1.109, 8.342], [8.773, 3.291, 9.423], [1.629, 8.667, 6.18], [8.737, 4.202, 10.831], [5.529, 6.624, 15.964], [1.689, 8.79, 9.416], [5.596, 9.812, 13.427], [1.655, 8.47, 7.806], [7.398, 9.168, 8.269], [2.869, 7.966, 11.819], [6.745, 6.855, 14.884], [0.778, 2.358, 10.783], [3.836, 0.393, 6.038], [2.869, 3.189, 7.268], [2.879, 6.592, 12.735], [0.127, 3.354, 7.572], [3.555, 5.109, 12.42], [7.943, 5.652, 5.989], [7.91, 9.407, 5.169], [2.178, 7.565, 10.37], [6.96, 10.434, 7.349], [2.892, 9.888, 9.67], [5.672, 6.67, 7.632], [6.789, 10.482, 5.728], [5.194, 10.15, 5.488], [0.313, 9.44, 9.907], [4.46, 8.236, 11.563], [5.534, 3.272, 6.394], [8.852, 1.808, 12.83], [0.074, 8.82, 5.692], [6.182, 8.06, 8.328], [6.534, 6.389, 6.301], [7.602, 4.289, 5.117], [2.514, 9.981, 5.786], [3.943, 3.288, 6.038], [3.597, 1.786, 9.969], [9.007, 8.393, 5.895], [5.7, 8.482, 12.553], [3.984, 0.674, 7.643], [2.973, 6.073, 6.207], [8.116, 2.613, 7.02], [3.692, 1.853, 5.284], [10.237, 4.813, 10.949], [1.743, 4.368, 9.303], [9.042, 3.619, 7.867], [3.614, 4.779, 5.384], [7.008, 1.477, 5.084], [4.719, 5.284, 11.222], [8.846, 6.849, 5.342], [2.292, 4.216, 11.835], [6.997, 8.793, 11.581], [8.65, 8.45, 7.493], [5.913, 5.393, 8.601], [2.946, 0.793, 8.855], [7.61, 8.18, 15.363], [7.234, 10.264, 11.0], [4.974, 1.955, 10.864], [5.9, 4.818, 10.186], [6.038, 7.163, 13.432], [5.791, 3.197, 10.179], [7.038, 2.917, 5.854], [7.976, 9.906, 9.573], [1.665, 5.462, 6.958], [4.413, 1.997, 12.349], [1.236, 6.803, 23.744], [5.628, 10.68, 16.208], [0.828, 6.745, 18.062], [8.876, 8.544, 21.735], [6.155, 1.548, 21.93], [4.541, 8.733, 18.012], [8.92, 3.292, 23.689], [7.176, 8.988, 18.604], [1.23, 3.303, 23.749], [5.815, 10.41, 18.138], [3.454, 8.752, 19.66], [0.864, 10.37, 18.387], [3.694, 4.983, 19.59], [1.228, 10.305, 23.75], [7.628, 5.043, 23.317], [8.762, 8.278, 19.578], [4.704, 1.744, 18.077], [7.935, 1.887, 14.151], [7.904, 4.423, 17.718], [10.189, 6.732, 20.023], [8.876, 5.041, 21.731], [8.92, 10.289, 23.695], [6.155, 5.048, 21.927], [2.378, 8.554, 23.321], [0.905, 1.551, 21.933], [3.359, 1.705, 19.58], [3.626, 8.56, 21.734], [4.562, 6.903, 20.053], [7.576, 3.35, 19.934], [8.876, 1.54, 21.737], [6.155, 8.552, 21.929], [10.489, 4.888, 18.082], [6.258, 3.242, 18.326], [0.903, 8.553, 21.934], [5.04, 3.299, 22.216], [7.626, 8.544, 23.32], [1.079, 6.866, 16.079], [10.306, 2.79, 15.932], [2.376, 1.553, 23.324], [8.925, 6.788, 23.69], [10.291, 3.298, 22.218], [9.796, 10.2, 19.945], [6.479, 3.297, 23.744], [3.671, 10.305, 23.694], [7.302, 1.293, 18.448], [4.815, 3.25, 20.116], [8.883, 4.904, 19.493], [10.82, 1.032, 15.125], [1.042, 3.18, 17.63], [10.091, 3.284, 20.139], [5.12, 4.943, 18.214], [8.851, 1.702, 19.669], [3.626, 5.051, 21.731], [3.676, 6.803, 23.685], [3.674, 3.306, 23.692], [10.293, 6.797, 22.218], [10.417, 1.589, 13.154], [2.214, 1.198, 14.536], [4.807, 10.38, 20.039], [10.289, 10.3, 22.221], [7.625, 1.543, 23.321], [7.65, 6.572, 19.524], [6.482, 6.797, 23.741], [5.043, 6.8, 22.212], [1.692, 8.458, 18.765], [0.905, 5.048, 21.933], [2.178, 9.224, 12.509], [10.198, 1.58, 18.202], [2.381, 5.051, 23.319], [5.039, 10.301, 22.219], [6.478, 10.296, 23.747], [3.626, 1.557, 21.737], [8.396, 0.615, 11.763], [7.138, 10.326, 14.772], [2.175, 1.365, 17.75], [9.712, 8.131, 17.798], [8.102, 3.726, 15.629], [3.238, 5.813, 15.699], [6.153, 3.06, 16.266], [2.676, 6.029, 18.219], [4.07, 2.041, 15.746], [8.526, 3.185, 12.04], [2.562, 3.757, 16.436], [10.092, 0.924, 9.431], [9.897, 8.312, 15.626], [7.799, 5.644, 14.783], [0.703, 9.972, 16.428], [2.288, 0.993, 12.283], [9.375, 10.156, 14.668], [3.956, 4.574, 13.874], [5.972, 7.011, 18.143], [2.32, 3.452, 19.353]]}, "notes_on_the_results": {"known_limit": "Where our DFT code holds a lanthanide's 4f shell in the core, it uses pslibrary's PAW files with an added f projector. That projector was set by agreement with VASP, so a repeat in VASP isn't wholly independent. "}, "run_times": ["melt and quench of 2 cells with the learned potential PET-MAD, 64 runs (164 atoms): 3,372 to 6,911 s each on 4 vCPUs (AMD EPYC).", "r²SCAN relaxation in our DFT code, 128 runs (164 atoms): 130 to 1,704 s each on 16 vCPUs (AMD EPYC, Intel Xeon).", "HSE06 single point in our DFT code, 4 runs (164 atoms): 450 to 790 s each on 16 vCPUs (AMD EPYC)."]}